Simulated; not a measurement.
{"formula": "Rb2Hg3Sn2S8", "space_group": "P2_1/c", "property": "refractive index and optical absorption", "method": {"name": "r²SCAN+rVV10 by independent particles, moved to HSE06's gap, without excitons, local fields, phonons or spin–orbit coupling", "program": "dft", "known_error": "In our tests on 54 crystals with direct gaps over 1.2 eV, it missed the refractive index measured below the gap by 3% on average, while Abbe numbers were about a quarter too high, and absorption near the edge was often only half the measured."}, "notes": ["If p, d or f levels of Hg form a band edge, spin–orbit coupling mixes them, which can shrink the spread between polarisations.", "The onsets share the error of HSE06's gap. In our tests on 150 semiconductors to which it gave 1 to 4 eV, HSE06 missed the measured gap by 0.3 eV on average, and was up to about 1 eV too narrow in ionic ones.", "The remaining notes are on the crystal's structure and ground state.", "The gap in r²SCAN+rVV10 is typically 20 to 30% too narrow, by our tests."], "values": {"refractive_index_at_long_wavelengths": 2.24, "electronic_permittivity": 5.0, "refractive_index_at_589_nm": 2.37, "refractive_index_at_589_nm_by_polarisation": {"at 9° from c": 2.33, "along b": 2.35, "nearly perpendicular to the bc plane": 2.44}, "birefringence_at_long_wavelengths": 0.111, "birefringence_at_589_nm": 0.112, "abbe_number": null, "onset_of_direct_absorption_at_1_per_μm_eV": 2.81, "onset_above_band_gap_eV": 0.08, "onset_of_direct_absorption_at_10_per_μm_eV": 3.48, "direct_absorption_at_589_nm_per_μm": 0, "efficiency_of_an_ideal_solar_cell_0.5_μm_thick_by_direct_absorption_percent": 6.8}, "structure": {"cell": {"a": 10.151, "b": 6.551, "c": 13.314, "beta": 96.74}, "sites": [["Rb", "4e", 0.2296, 0.154, 0.3109], ["Hg", "2a", 0, 0, 0], ["Hg", "4e", 0.5008, 0.7111, 0.3897], ["Sn", "4e", 0.2791, 0.6883, 0.081], ["S", "4e", 0.0729, 0.7024, 0.6415], ["S", "4e", 0.2664, 0.6818, 0.4105], ["S", "4e", 0.27, 0.1787, 0.5743], ["S", "4e", 0.4645, 0.6747, 0.6812]], "relaxed_in": "r²SCAN+rVV10", "starting_structure": "a calculated one from the Materials Project"}, "ground_state": {"method": "r²SCAN+rVV10", "program": "dft", "energy_above_hull_meV_per_atom": 8, "magnetic_order": "none"}, "notes_on_the_results": {"notes": ["Every transition is moved up by 0.63 eV, which makes the least direct gap 2.74 eV, as in HSE06. That is also its band gap.", "The transition across r²SCAN+rVV10's least direct gap, at Γ, is allowed: its Kane energy 2|p|²/m is 1.24 eV, as a mean over polarisations. That is summed over the 2 transitions within about 0.03 eV of the lowest. Another strong transition lies only 0.13 eV higher, and isn't counted.", "Some polarisation reaches 1 per μm at 2.77 eV, and at 3.36 eV all of them do, a spread of 0.59 eV. The first polarisation lies along b and the last nearly perpendicular to the bc plane, 90° apart.", "Up to 10 eV, the mean ε₂, smoothed by 0.1 eV, has peaks of 5.2 at 5.0 eV and 7.6 at 6.2 eV.", "The mean index rises by 0.1326 from 656 to 486 nm, for an Abbe number of 10.4, which doesn't count, since the crystal absorbs at or near those wavelengths.", "Sunlight (AM1.5G) offers 3.6 mA/cm² above the band gap of 2.74 eV, of which a film 500 nm thick on a mirror, with no reflection at its front, absorbs 3.0. With only the radiative loss of a perfect absorber with that gap, a film's efficiency would be 6.8%."]}, "run_times": {"this_property": ["HSE06 single point with band energies (30 atoms, 12 k-points, bands at 7 k-points): 54 s on 32 vCPUs (AMD EPYC).", "r²SCAN+rVV10 single point with independent-particle optics (30 atoms, 24 k-points, 12-point k-mesh for the optics, 308 bands, k·p interpolation between the k-points): 52 s on 16 vCPUs (AMD EPYC).", "r²SCAN+rVV10 single point with independent-particle optics (30 atoms, 24 k-points, 1 k-point for the optics, 56 empty bands): 38 s on 16 vCPUs (AMD EPYC).", "Together these used 53 vCPU-minutes."]}}